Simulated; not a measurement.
{"formula": "CaN2", "space_group": "C2/c", "property": "magnetic ground state among collinear orders", "method": {"name": "r²SCAN", "program": "dft", "known_error": "On metals with no moment on V to Ni or in an f shell in our tests, it told rightly whether a magnet has a net moment or is an antiferromagnet in 4 of 7, gave moments to 7 of 18 that have no magnetic order, and made weak magnets' moments several times too large. Its competing phases and elements may have used any of our builds. Put on one zero, their energies agreed within 0.13 meV per atom in nine of ten, but about one magnetic run in fifty ended in another state."}, "notes": ["The moments are spins alone, and a site's is that within a sphere whose radius is about 0.4 of its atom's shortest bond."], "caution": "Some of these results are doubtful; see the notes after them.", "values": {"magnetic_order": "antiferromagnetic", "kind_of_order_is_decided_in_this_method": true, "net_moment_μB_per_formula_unit": 0.0, "site_moments_μB": {"N": [0.24, -0.24, 0.14, -0.14]}, "list_of_orders": [{"order": "the ground state's order (spins opposed in half of the N–N pairs at 2.93 Å and all at 3.10 Å)", "energy_meV_per_magnetic_atom": -21}, {"order": "spins opposed in all of the N–N pairs at 2.93 Å and none at 3.10 Å", "energy_meV_per_magnetic_atom": -10.5}, {"order": "weak moments", "energy_meV_per_magnetic_atom": -7.2}, {"order": "no moments", "energy_meV_per_magnetic_atom": 0}]}, "structure": {"cell": {"a": 6.222, "b": 3.945, "c": 6.546, "beta": 105.05}, "sites": [["Ca", "4e", 0, 0.192, 0.25], ["N", "8f", 0.2027, 0.3707, 0.9448]], "relaxed_in": "r²SCAN", "starting_structure": "a calculated one from the Open Quantum Materials Database"}, "ground_state": {"method": "r²SCAN", "program": "dft", "energy_above_hull_meV_per_atom": 0}, "notes_on_the_results": {"notes": ["By their coarse meshes of k-points, the list's energies can be several meV off.", "Spins are parallel out to 1.25 Å, and opposed in half of the N–N pairs at 2.98 Å and in all at 3.09 Å. Only some starts reach its moments, and DFT often gives such a metal moments that the real one lacks, so this one's may not be real.", "This is the lowest state found from seven collinear starts. The list's distances and energies, per N, are from rougher runs with fewer k-points, on the structure relaxed from parallel spins. With the two compared states relaxed and with the full k-points, this state lies 29 meV per N below the state without moments.", "In its magnetic order, a distortion shifts atoms by up to 0.02 Å, which is averaged out in the structure that is given."]}}